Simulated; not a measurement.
{"formula": "LuIr2", "space_group": "Fd-3m", "property": "orbital make-up of the electronic states", "method": {"name": "r²SCAN, with Löwdin's projections of the states", "program": "our DFT code", "known_error": "In our tests on 61 crystals, our DFT code and VASP agreed within 0.05 eV on a centre and 1 point on a share nine times in ten, but another choice of orbitals often changes a share by 10 to 60% of itself, and typically moves a centre by 0.1 eV, or by 0.3 for an early metal's d and 0.7 for a metal's p."}, "notes": ["Our DFT code projects the states on free atoms' orbitals, made orthogonal by Löwdin's method, and our own script averages over energy, so counts and shares are approximate.", "A shell's centre is the mean energy of the middle 80% of its filled states, over all its element's atoms, and its marks are the means around their 10% and 90% points. Its count includes its share of the bonds, so a formally empty shell has one too.", "Energies are from the Fermi level, and states are counted down to −12 eV, or −17 for Lu 5d. A shell may have gaps between its marks, so its centre is a mean and needn't be a level. Weight in a distant band can pull a mark far out, and the centre too.", "Densities of states are of both spins, and are converged to about 5%, except beside narrow peaks and in dips. Those at the Fermi level are averaged over about 0.1 eV, so beside a steep edge they take in its tail.", "The rest of the states lies in shells that aren't named, such as most elements' outer s, or in no orbital, as between the atoms. Most metals' empty p shells aren't projected on, so their neighbours' counts and shares take in part of that weight.", "The d shell of Lu is wide enough to take in part of the neighbours' states, so its weight in the filled states and at the Fermi level can be too high.", "r²SCAN puts Lu's filled 4f levels too high, so their centre is too shallow.", "These states are calculated without spin–orbit coupling, which would split Ir 5d and Lu 4f.", "The remaining notes are on the crystal's structure and ground state.", "A real form can lie above another if it is made at high pressure or temperature. DFT can also misrank two forms, as r²SCAN puts rutile above anatase, and hcp Co above bcc."], "caution": "The crystal's structure or ground state is in some doubt; see the notes after the results.", "structure": {"origin_choice": 2, "cell": {"a": 7.463}, "sites": [["Lu", "8a", 0.125, 0.125, 0.125], ["Ir", "16d", 0.5, 0.5, 0.5]], "relaxed_in": "r²SCAN", "starting_structure": "a measured one from the Crystallography Open Database"}, "values": {"filled_shells": {"Lu 5d": {"electrons_per_atom": 2.2, "centre_eV": -3.19, "lower_mark_eV": -5.9, "upper_mark_eV": -0.8}, "Lu 4f": {"electrons_per_atom": 14.0, "centre_eV": -4.82, "lower_mark_eV": -4.9, "upper_mark_eV": -4.7}, "Ir 5d": {"electrons_per_atom": 7.9, "centre_eV": -3.21, "lower_mark_eV": -5.7, "upper_mark_eV": -0.7}}, "states_at_the_fermi_level_per_eV_per_atom": 0.55, "mean_states_per_eV_per_atom_in_ranges_from_the_fermi_level": {"−1.5 to 0 eV": 1.0, "−0.3 to 0 eV": 0.95, "0 to 0.3 eV": 0.42, "0 to 1.5 eV": 0.67}, "shares_at_the_fermi_level_percent": {"Ir 5d": 66, "Lu 5d": 26, "the rest": 8}, "states_at_the_fermi_level_per_eV_per_atom_of_its_element": {"Lu 5d": 0.44, "Lu 4f": 0.002, "Ir 5d": 0.55}}, "ground_state": {"method": "r²SCAN", "program": "our DFT code", "energy_above_hull_meV_per_atom": 21, "magnetic_order": "none"}, "notes_on_the_results": {"notes": ["Within 1.5 eV of the Fermi level the density of states, per eV and atom and averaged over about 0.1 eV, is highest (1.37) at −1.05 eV. Within 1.5 eV of the Fermi level it is lowest (0.10) at the upper end of that range.", "The remaining notes are on the crystal's structure and ground state.", "The crystal lies 21 meV per atom above another structure of this formula, one from OQMD in space group P6_3/mmc.", "Spin–orbit coupling takes the ground state's density of states at the Fermi level from 0.55 to 0.68 per eV per atom."]}, "run_times": {"this_property": ["Our DFT code, r²SCAN single point with density of states (6 atoms, 8×8×8 k-mesh, 15×15×15 k-mesh for the density of states): 22 s on 4 vCPUs (AMD EPYC)."]}}